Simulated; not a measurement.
{"formula": "BaAg2Cl6", "space_group": "Immm", "property": "Bader charges", "method": {"name": "r²SCAN+rVV10, with Bader's analysis of the density", "program": "our DFT code", "known_error": "In our tests on over 100 crystals, our DFT code's and VASP's mean charges of an element differed by 0.01 e in the median, and by about 0.3 e at most, in perchlorates, where our DFT code's match a calculation with all the electrons."}, "notes": ["Sites are numbered by element in the order of the structure's list, and are given only where an element's atoms differ by 0.05 e or more.", "A Bader charge is not an oxidation state: in a salt it's usually smaller, and in an alloy it also counts how the atoms share the space.", "Our own script averages the atoms' charges, and gives any maximum of the density on a bond between two like atoms of a non-metal or metalloid to those atoms.", "Electrons between the atoms, as in an electride, count as an atom's unless the density has a maximum there."], "caution": "The crystal's structure or ground state is in some doubt; see the notes after the results.", "values": {"mean_charges_e": {"Ag": 0.82, "Ba": 1.64, "Cl": -0.55}, "charges_of_unlike_sites_e": {"Cl1": -0.59, "Cl2": -0.55, "Cl3": -0.5}, "mean_basin_volumes_Å3": {"Ag": 16.5, "Ba": 25.9, "Cl": 28.2}}, "structure": {"cell": {"a": 5.212, "b": 5.654, "c": 15.888}, "sites": [["Ag", "4i", 0, 0, 0.2536], ["Ba", "2b", 0, 0.5, 0.5], ["Cl", "4i", 0, 0, 0.1032], ["Cl", "4i", 0, 0, 0.4037], ["Cl", "4j", 0.5, 0, 0.2461]], "relaxed_in": "r²SCAN+rVV10", "starting_structure": "a calculated one from the Alexandria database"}, "ground_state": {"method": "r²SCAN+rVV10", "program": "our DFT code", "energy_above_hull_meV_per_atom": 22, "magnetic_order": "none"}, "notes_on_the_results": {"notes": ["The basins leave out 3% of the cell, where the density is under 0.001 electrons per bohr³.", "The remaining notes are on the crystal's structure and ground state.", "By the formula's charges, there are holes on its Ag or its anions, which r²SCAN+rVV10 may spread too far. So the real crystal may have moments or a gap, as most other salts with such holes do in our calculations."]}, "run_times": {"this_property": ["Our DFT code, r²SCAN+rVV10 single point with Bader charges (9 atoms, 392 k-points): 14 s on 16 vCPUs (Intel Xeon)."]}}